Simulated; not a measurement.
{"what": "The passage of one Co atom through monolayer 1H-WS₂ with a vacancy of one W and three of its S neighbours (cut from the upper face).", "series": ["Metals through monolayer 1H-WS₂ with a vacancy of one W and three of its S neighbours (cut from the upper face) (the metal changes)", "Co through openings in monolayer 1H-WS₂ (the opening changes)"], "method": "Plane-wave PAW DFT in our DFT code, with a smooth cutoff about 510 eV, Gaussian smearing of 0.01 eV, a dipole correction and a search for lower electronic states at each minimum and top. Structures, and every value that names no other method, are from r²SCAN+rVV10 on Γ alone, at its own lattice constant. The values of HSE06+rVV10, rev-vdW-DF2, RPBE are single points at those structures, and not their own minima or saddles. HSE06's rVV10 has our DFT code's own fitted damping. RPBE has no dispersion. Each value under energies includes the change that r²SCAN+rVV10 gave on a Γ-centred 3×3 k-mesh. The periodic cell is neutral, with one guest, and the sheet free-standing, with no substrate, metal film or field. Energies are static, with no zero-point or thermal terms, and with collinear spin and no spin–orbit coupling.", "search": "The learned potential PET-MAD-S 1.6 proposed the structures: it dropped the atom on up to ten spots of each face (or of one, where they're alike) and put it at 16 random places in the sheet, all within 2.4 Å of the defect's middle. The minima and tops given here were then relaxed in r²SCAN+rVV10, with every atom free and the cell fixed, the tops by a climbing elastic band. The atom was also dropped into the widest channel in r²SCAN+rVV10 itself. The path is the lowest over all those hops, which may be joined through copies by symmetry. Hops that looked far lower than the highest weren't climbed. No path was tried on which the atom stays behind in place of one of the sheet's, so a lower route may exist. The landings and the path were chosen on the coarser k-mesh. In choosing the deepest minimum, one more within 0.15 eV of the lowest was also compared on the finer one.", "lab_check": "The barriers are unchecked, as we found no measured one for a metal's passage through a known opening. Against related measurements, mostly on supported sheets or bulk crystals, r²SCAN+rVV10 missed two of our marks. Taking a top under the free atom's energy plus 0.3 eV as passable, it gave 4 of 5 reported outcomes (3 of them inferred with DFT's help), but not the only one that was blocked, Au at bilayer silica. For K on graphene it gave a binding 46% (0.46 eV) stronger, and a height just over 7% lower, than those on graphite, against marks of 25% and 7%. It met our marks on 6 bond lengths in graphene's holes (1.2% off on average; 4 are EXAFS fits of N-doped carbon powders) and on adatoms' sites and magnetism (5 of 6 right, but not Co's site).", "known_errors": "The search can miss a lower path or minimum. A second one, with other random starts and twice the effort, moved 5 of 58 random cases' barriers by over 0.1 eV: one down by 0.4 eV (53%), and four up by 8 to 14%. Another learned potential led DFT to a barrier over 0.1 eV lower in 2 of 27 (by 4 to 5%), and to such a deeper minimum in 1 of 28 (by 7% of its binding). Cells about twice as large moved 10 barriers by 0.05 eV on average (1.5% of their mean, but 45% of the smallest), and their binding energies by up to 7%, though the cases that depend most on the k-mesh weren't among them. In 4 cases VASP, on the same structures, differed by up to 0.02 eV in the barrier (at most 8%) and up to 0.13 eV in the binding energy (29% of that one).", "definitions": "A minimum counts if the guest has pulled none of the sheet's atoms from its place and lies within 3.2 Å of the defect's axis, or else only where no other was found. A landing is the lowest such one that an atom dropped from that side relaxed into, which can lie within the sheet, or at which the proposed paths stopped at over 2.1 Å from the middle on that side, if the way from there has the same top. A barrier is the path's top over that landing, so it leaves out the energy to get away again afterwards. The binding energy is the free atom's and the empty sheet's, less that of the deepest minimum that counts, which needn't lie on the path. A height is over the sheet's middle plane, as that lies about the atom. The solid metal is hcp Co.", "empty_sheet": {"cell": "W26S51", "unstrained_lattice_constant_A": 3.17, "faces_are_alike": false, "widest_straight_channel_radius_to_the_nuclei_A": 1.7, "cell_moment_muB": {"r²SCAN+rVV10": 0.0, "HSE06+rVV10": 0.0, "rev-vdW-DF2": 0.0, "RPBE": 0.0}, "highest_filled_and_lowest_empty_level_from_the_upper_vacuum_eV": {"r²SCAN+rVV10": [-5.67, -4.69], "HSE06+rVV10": [-5.92, -4.55]}, "about": "This is the lowest form that was found from starts near the plain cut. One whose atoms have hopped to other sites could be lower.", "largest_move_as_the_opening_relaxed_A": 2.45, "rebuilt": "Its lowest form that was found, which is used here, has moved one S from a height of -1.6 to 0.8 Å."}, "free_atom_moment_muB": {"r²SCAN+rVV10": 3.0, "HSE06+rVV10": 3.0, "rev-vdW-DF2": 3.0, "RPBE": 3.0}, "outcome": "A negative barrier means that those single points put the top's structure under the landing's, so that they show no barrier at that structure. In r²SCAN+rVV10 the opening holds the atom 3.1 eV more tightly than the perfect sheet does, so getting away costs more than passing.", "energies": {"barrier_from_above_eV": {"r²SCAN+rVV10": 0.02, "HSE06+rVV10": 0.03, "rev-vdW-DF2": -0.02, "RPBE": -0.02}, "barrier_from_below_eV": {"r²SCAN+rVV10": 0.04, "HSE06+rVV10": 0.09, "rev-vdW-DF2": -0.02, "RPBE": -0.05}, "binding_energy_eV": {"r²SCAN+rVV10": 5.26, "HSE06+rVV10": 4.33, "rev-vdW-DF2": 5.56, "RPBE": 4.83}, "top_over_the_free_atom_eV": {"r²SCAN+rVV10": -5.23, "HSE06+rVV10": -4.24, "rev-vdW-DF2": -5.58, "RPBE": -4.88}, "deepest_minimum_over_the_solid_metal_eV": {"r²SCAN+rVV10": -0.37}, "top_over_the_solid_metal_eV": {"r²SCAN+rVV10": -0.33}, "deepest_minimum_over_an_adatom_on_the_perfect_sheet_eV": {"r²SCAN+rVV10": -3.12, "HSE06+rVV10": -3.2, "rev-vdW-DF2": -3.05, "RPBE": -3.13}, "top_over_an_adatom_on_the_perfect_sheet_eV": {"r²SCAN+rVV10": -3.08, "HSE06+rVV10": -3.11, "rev-vdW-DF2": -3.07, "RPBE": -3.17}}, "agreement": {"barrier_from_above": "The 4 functionals span 0.05 eV, and differ in sign.", "binding_energy": "The 4 functionals span 1.23 eV (23% of r²SCAN+rVV10's value), and agree on the sign.", "top_over_the_free_atom": "The 4 functionals span 1.34 eV (26% of r²SCAN+rVV10's value), and agree on the sign."}, "landing_from_above": {"height_A": -0.26, "nearest_neighbours_A": {"S": [2.2, 2.21, 2.21], "W": [3.05, 3.05]}, "guest_hirshfeld_moment_muB": 1.74, "guest_bader_charge_e": 0.49, "largest_move_of_a_sheet_atom_A": 0.6, "cell_moment_muB": {"r²SCAN+rVV10": 3.0, "HSE06+rVV10": 3.0, "rev-vdW-DF2": 3.0, "RPBE": 3.0}, "highest_filled_and_lowest_empty_level_from_the_upper_vacuum_eV": {"r²SCAN+rVV10": [-5.71, -5.26], "HSE06+rVV10": [-5.92, -5.32]}}, "landing_from_below": {"height_A": -0.48, "nearest_neighbours_A": {"S": [2.16, 2.2, 2.2], "W": [2.77, 2.77]}, "guest_hirshfeld_moment_muB": 1.4, "guest_bader_charge_e": 0.42, "largest_move_of_a_sheet_atom_A": 0.67, "cell_moment_muB": {"r²SCAN+rVV10": 3.0, "HSE06+rVV10": 3.0, "rev-vdW-DF2": 3.0, "RPBE": 3.0}, "highest_filled_and_lowest_empty_level_from_the_upper_vacuum_eV": {"r²SCAN+rVV10": [-5.63, -5.19], "HSE06+rVV10": [-5.94, -5.04]}}, "top_of_the_path": {"height_A": -0.4, "nearest_neighbours_A": {"S": [2.19, 2.19, 2.19], "W": [2.9, 2.9]}, "guest_hirshfeld_moment_muB": 1.57, "guest_bader_charge_e": 0.46, "largest_move_of_a_sheet_atom_A": 0.63, "cell_moment_muB": {"r²SCAN+rVV10": 3.0, "HSE06+rVV10": 3.0, "rev-vdW-DF2": 3.0, "RPBE": 3.0}, "highest_filled_and_lowest_empty_level_from_the_upper_vacuum_eV": {"r²SCAN+rVV10": [-5.7, -5.21], "HSE06+rVV10": [-5.92, -5.27]}, "energy_of_bending_the_sheet_alone_eV": 1.31}, "path": {"about": "From above to below, in r²SCAN+rVV10, without the finer mesh. Energies count from the landing from above, and the images' include the smearing's entropy.", "steps": [{"minimum_eV": 0.0, "height_A": -0.26, "nearest_neighbours_A": {"S": [2.2, 2.21, 2.21], "W": [3.05, 3.05]}}, {"hop": "climbed", "top_eV": 0.02, "images_height_A": [-0.26, -0.32, -0.4, -0.47, -0.48], "images_eV": [0.0, 0.01, 0.02, 0.0, -0.01], "images_cell_moment_muB": [3.0, 3.0, 3.0, 3.0, 3.0]}, {"minimum_eV": -0.01, "height_A": -0.48, "nearest_neighbours_A": {"S": [2.16, 2.2, 2.2], "W": [2.77, 2.77]}}], "crosses_this_far_from_the_axis_A": 0.0}, "structures": {"about": "Cartesian positions in Å, from r²SCAN+rVV10, of the guest and of 24 of the sheet's atoms about its way.", "cell": [[14.265, 8.236, 0.0], [-14.265, 8.236, 0.0], [0.0, 0.0, 17.0]], "empty": ["W 3.17 0.02 -0.01", "S 4.71 -0.87 1.56", "S 4.72 -0.92 -1.58", "S -2.96 1.71 1.44", "S -3.17 1.83 -1.69", "S 1.16 -0.67 0.84", "W -1.57 2.78 -0.19", "S 0.06 1.61 -1.25", "S -1.55 4.51 1.47", "W 1.62 2.80 -0.10", "S 3.09 1.85 1.53", "S 3.17 1.78 -1.62", "S 1.56 4.56 1.51", "W -1.62 -2.80 -0.10", "S -0.05 -3.60 1.53", "S 0.05 -3.64 -1.62", "W 1.57 -2.75 -0.01", "S 3.10 -3.64 1.56", "S 3.16 -3.63 -1.58", "S -3.17 -3.63 1.51", "S -3.15 -3.70 -1.64", "S -4.68 -0.91 1.47", "W -3.19 -0.04 -0.19", "S -1.36 -0.86 -1.25"], "landing_from_above": ["Co 0.04 -0.03 -0.21", "W 3.08 -0.03 0.02", "S 4.69 -0.87 1.57", "S 4.67 -0.93 -1.56", "S -2.99 1.73 1.46", "S -3.15 1.82 -1.67", "S 1.31 -0.76 1.42", "W -1.52 2.69 -0.15", "S 0.08 1.69 -1.60", "S -1.53 4.47 1.47", "W 1.54 2.74 -0.12", "S 3.06 1.84 1.51", "S 3.14 1.74 -1.60", "S 1.54 4.53 1.49", "W -1.61 -2.71 -0.12", "S -0.06 -3.57 1.51", "S 0.06 -3.59 -1.60", "W 1.57 -2.65 0.01", "S 3.10 -3.62 1.57", "S 3.14 -3.58 -1.56", "S -3.15 -3.60 1.49", "S -3.15 -3.68 -1.65", "S -4.64 -0.92 1.47", "W -3.09 -0.03 -0.15", "S -1.43 -0.91 -1.60"], "landing_from_below": ["Co 0.35 -0.20 -0.35", "W 3.10 -0.04 0.02", "S 4.71 -0.87 1.57", "S 4.68 -0.93 -1.56", "S -3.02 1.74 1.47", "S -3.18 1.84 -1.68", "S 1.38 -0.79 1.46", "W -1.57 2.71 -0.15", "S 0.07 1.64 -1.51", "S -1.55 4.49 1.47", "W 1.56 2.74 -0.11", "S 3.08 1.83 1.51", "S 3.15 1.75 -1.60", "S 1.55 4.53 1.49", "W -1.59 -2.73 -0.11", "S -0.05 -3.58 1.51", "S 0.06 -3.60 -1.60", "W 1.58 -2.66 0.02", "S 3.11 -3.64 1.57", "S 3.14 -3.59 -1.56", "S -3.15 -3.60 1.49", "S -3.14 -3.67 -1.65", "S -4.66 -0.90 1.47", "W -3.13 0.00 -0.15", "S -1.39 -0.88 -1.51"], "top_of_the_path": ["Co 0.20 -0.12 -0.32", "W 3.08 -0.03 0.01", "S 4.69 -0.87 1.57", "S 4.67 -0.93 -1.56", "S -3.00 1.73 1.47", "S -3.15 1.82 -1.66", "S 1.33 -0.77 1.44", "W -1.53 2.70 -0.13", "S 0.07 1.68 -1.58", "S -1.53 4.48 1.48", "W 1.55 2.74 -0.12", "S 3.06 1.83 1.51", "S 3.14 1.75 -1.61", "S 1.55 4.52 1.49", "W -1.60 -2.71 -0.12", "S -0.06 -3.57 1.51", "S 0.06 -3.60 -1.61", "W 1.57 -2.65 0.01", "S 3.10 -3.62 1.56", "S 3.14 -3.58 -1.56", "S -3.14 -3.60 1.49", "S -3.14 -3.67 -1.65", "S -4.65 -0.91 1.48", "W -3.10 -0.02 -0.13", "S -1.42 -0.90 -1.58"]}, "run_times": ["relaxation with r²SCAN+rVV10 in our DFT code (3 atoms): 5 s on 8 vCPUs (AMD EPYC).", "starting structures, relaxed by the learned potential PET-MAD-S 1.6 (77 atoms): 60 s on 4 vCPUs (AMD EPYC).", "r²SCAN+rVV10 relaxations in our DFT code, with searches for lower electronic states, 29 runs (77 to 78 atoms): 67 to 1,024 s each on 16 vCPUs (AMD EPYC, Intel Xeon).", "a search for resting places and paths, by the learned potential PET-MAD-S 1.6 (78 atoms): 154 s on 8 vCPUs (Intel Xeon).", "r²SCAN+rVV10 climbing elastic band in our DFT code, with a search for lower electronic states at its top (78 atoms): 995 s on 16 vCPUs (AMD EPYC).", "single points in our DFT code, with searches for lower electronic states, by r²SCAN+rVV10, rev-vdW-DF2, RPBE, 6 runs (1 to 78 atoms): 174 to 1,183 s each on 16 vCPUs (AMD EPYC, Intel Xeon 6975P-C).", "HSE06+rVV10 single point in our DFT code, started from r²SCAN+rVV10's, with searches for lower electronic states, 5 runs (1 to 78 atoms): 36 to 58 s each on one H200.", "single points in our DFT code, with searches for lower electronic states, by r²SCAN+rVV10 (77 atoms): 339 s on 16 vCPUs (AMD EPYC).", "r²SCAN+rVV10 relaxation of the solid metal in our DFT code (2 atoms): 12 s on 8 vCPUs (AMD EPYC)."]}